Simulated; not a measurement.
{"formula": "DyPdIn", "space_group": "P-62m", "property": "surface energy and work function", "of": {"face": "(1 1 -2 0)", "terminations": ["In, with 2 Dy at 0.43 Å beneath it as cut", "2 In, with 3 Pd at 1.00 Å beneath it as cut"]}, "method": {"name": "r²SCAN on a slab", "program": "our DFT code", "known_error": "In our r²SCAN tests, work functions were 0.2 eV too low on average and up to 0.7 (37 faces of 16 crystals), and five elements' mean surface energies within 21% of measurement; compounds' are untested."}, "notes": ["The surface stress is rough: in our test on one face of a metal, it went from 0.8 to 1.9 N/m with the mesh and the thickness.", "The cut breaks 19.8 Dy–In (3.18 to 3.34 Å), 9.9 Dy–Pd (3.00 to 3.13 Å) and 7.9 Pd–In (2.88 Å) bonds per nm², for the two new faces together.", "The slab's two sides differ, so its energy and stress are their means, and any pair of numbers is in the order of the terminations.", "The slab is bare and stoichiometric. A learned potential (PET-OMat) chose its cut and starting positions, from which r²SCAN relaxed it, with its middle held. A reconstruction may have been missed, and no other thickness was tried.", "The remaining notes are on the crystal's structure and ground state.", "Dy is calculated as trivalent, with its 4f electrons held in the core, so their moment and levels are left out. Its PAW file is pslibrary's, regenerated with an added f projector that was set by agreement with VASP."], "caution": "The crystal's structure or ground state is in some doubt; see the notes after the results.", "structure": {"cell": {"a": 7.681, "c": 3.797}, "sites": [["Dy", "3f", 0.4079, 0, 0], ["Pd", "1a", 0, 0, 0], ["Pd", "2d", "1/3", "2/3", 0.5], ["In", "3g", 0.7403, 0, 0.5]], "relaxed_in": "r²SCAN", "starting_structure": "a calculated one from the Open Quantum Materials Database", "slab": {"atoms": 27, "thickness_A": 11.5, "surface_cell": {"a": 3.8, "b": 13.3, "gamma": 90.0}}}, "values": {"mean_surface_energy_J_per_m2": 1.31, "work_function_eV": [3.41, 3.96], "mean_tensile_surface_stress_averaged_over_directions_N_per_m": 1.0, "outer_atoms_move_out_from_slab_middle_A": [{"In": -0.05}, {"In": -0.04}]}, "ground_state": {"method": "r²SCAN", "program": "our DFT code", "energy_above_hull_meV_per_atom": 0, "magnetic_order_without_4f_moments": "none"}, "notes_on_the_results": {"notes": ["Another cut of this face gives 1.35 J/m², as the mean of its two sides.", "The remaining notes are on the crystal's structure and ground state.", "Learned potentials relaxed some other structures of this formula and put them higher, and DFT didn't calculate them, so one may still be lower."]}, "run_times": {"this_property": ["The learned potential PET-OMat, first guess at the structure, which DFT may not use (9 atoms): 7 s on 4 vCPUs (AMD EPYC).", "The learned potential PET-OMat, screening and relaxations of candidate slabs, 3 runs (at most 112 atoms): from 43 s (1 face) to 2.4 min (10 faces) on 16 vCPUs, summing to 4.0 min.", "Our DFT code, r²SCAN relaxation in a fixed cell, 5 runs (cell with vacuum): from 27 s (18 atoms, 50 k-points, 4 steps) to 86 s (36 atoms, 25 k-points, 5 steps) on 16 vCPUs (AMD EPYC), summing to 4.6 min.", "Our DFT code, r²SCAN single point, 6 runs: from 56 s (27 atoms, 75 k-points, cell with vacuum) to 80 s (36 atoms, 49 k-points, cell with vacuum) on 16 vCPUs (AMD EPYC), summing to 6.8 min.", "Our DFT code, r²SCAN single point, 3 runs (9 atoms): from 2.6 min (1,200 k-points) to 2.7 min (1,176 k-points) on 4 vCPUs (AMD EPYC), summing to 8.1 min.", "Together these used 4.6 vCPU-hours.", "These runs were for 5 cuts of its faces together."]}}